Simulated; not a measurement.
{"material": "monolayer MoSSe (Se side down) on Y(0001)", "family": "contacts to monolayer semiconductors", "design": {"channel": "Se-down-MoSSe", "contact": "Y", "face": null}, "system": "monolayer MoSSe (Se side down) on Y(0001)", "channel": "MoSSe (Se side down)", "contact": "Y", "contact_structure": "hcp", "contact_face": "(0001)", "method": "One unstrained sheet on a slab of the contact, relaxed in r²SCAN+rVV10 by our DFT code, with 0.1 eV of Gaussian smearing, from a structure that the learned potential PET-MAD had chosen and relaxed. The free sheet's HSE06 band edges, with spin–orbit shifts from r²SCAN in VASP, are placed by the electrostatic potential at the sheet's innermost atoms. The values are the cells' weighted mean.", "check_against_measurements": {"summary": "Against published spectra of 18 monolayers on clean conductors (such as those of Bruix et al.), hole barriers were 0.20 eV off (root mean square, and 0.64 at worst), and the change from one channel to another 0.13 eV off, while three monolayer transistors' electron barriers (Xing et al. and Liu et al.) were 0.16 to 0.63 eV under the calculated ones. The change from one contact to another is much less sure: in those spectra it was 0.23 eV off, no better than predicting no change (0.20), and in devices, mostly of thicker flakes that were calculated as one sheet, it was 0.34 eV off against 0.42, a gain that rests on one laboratory's series, with only 5 of 14 large calculated changes measured at half their size or more. One more measured contact gave no result, as its relaxation didn't settle. A later comparison, with one spectrum each of MoSSe, WSSe, PtTe₂, phosphorene, arsenene and PbI₂ (such as that of Sakano et al.), was worse: their hole barriers were 0.38 eV off (0.73 for phosphorene), and a change of channel 0.41 eV, against 0.73 for predicting none. Beyond those, only the dichalcogenides of Mo and W, PtSe₂, InSe and GaSe were compared. The other properties, the metallic compounds and most of the other contacts weren't.", "properties": {"electron barrier": {"bar": "missed, with an error of 0.23 eV in a change of contact in spectra, against 0.20 for predicting no change, though it met the bar in devices and, over all the spectra, for a change of channel", "least_change_taken_as_resolved": "0.45 eV"}, "hole barrier": {"bar": "missed, with an error of 0.23 eV in a change of contact in spectra, against 0.20 for predicting no change, though it met the bar in devices and, over all the spectra, for a change of channel", "least_change_taken_as_resolved": "0.45 eV"}}, "failed": {"a barrier's change between two contacts, against spectra": "an error in a change of 0.23 eV, against a bar of 0.40 and 0.20 for predicting no change, though it beat that against devices"}}, "limits": "This is an ideal, clean and static contact to an undoped sheet, unlike a metal that is evaporated straight onto one. The free sheet's edges are moved rigidly, which leaves out the contact's screening of the gap and the mixing of their states. Barriers read from transistors can be far lower. Only pure Fe, Co and Ni have spin, and no charge density wave is looked for, though a contact's free top layer can relax into one. The sheet can shift one thin slab's work function by up to about 0.3 eV.", "notes": ["its edges are moved with the potential at its middle, so once carriers enter a band that lies on one side, the barriers can be off by about 0.3 eV"], "caution": "Some of these results are doubtful; see the notes after them.", "definitions": "The electron barrier is the sheet's conduction edge less the Fermi level, and the hole barrier the Fermi level less its valence edge. The spacing is between the two facing planes of atoms. The work of separation parts the two without letting either relax.", "free_sheet": {"structure": "Janus 2H", "lattice_A": [3.237, 3.237], "ionisation_energy_eV": 5.588, "electron_affinity_eV": 3.641}, "values": {"electron_barrier_eV": 0.655, "hole_barrier_eV": 1.292, "work_function_of_slab_underside_eV": 3.33, "vacuum_level_change_on_adding_sheet_eV": 1.67, "rigid_work_of_separation_J_per_m2": 1.622, "spacing_between_outer_planes_A": 2.46}, "cells": [{"contact_thickness": "4 planes", "contact_strains": [0.0004, 0.0004], "area_A2": 81.65, "weight": 0.5, "values": {"electron_barrier_eV": 0.656, "hole_barrier_eV": 1.291, "work_function_of_slab_underside_eV": 3.332, "vacuum_level_change_on_adding_sheet_eV": 1.668, "rigid_work_of_separation_J_per_m2": 1.62, "spacing_between_outer_planes_A": 2.458}, "largest_force_eV_per_A": 0.034, "structure_from_learned_potential": {"cell_A": [[9.71, 0.0, 0.0], [-4.855, 8.409, 0.0], [0.0, 0.0, 28.214]], "symbols": ["Mo", "S", "Se", "Mo", "S", "Se", "Mo", "S", "Se", "Mo", "S", "Se", "Mo", "S", "Se", "Mo", "S", "Se", "Mo", "S", "Se", "Mo", "S", "Se", "Mo", "S", "Se", "Y", "Y", "Y", "Y", "Y", "Y", "Y", "Y", "Y", "Y", "Y", "Y", "Y", "Y", "Y", "Y", "Y", "Y", "Y", "Y", "Y", "Y", "Y", "Y", "Y", "Y", "Y", "Y"], "positions_A": [[3.5, 4.97, 19.59], [3.463, 6.818, 21.109], [3.464, 6.818, 17.651], [1.842, 7.71, 19.59], [1.856, 9.568, 21.161], [1.82, 9.596, 17.921], [0.233, 10.543, 19.661], [0.232, 12.45, 21.162], [0.304, 12.371, 17.92], [6.705, 4.968, 19.62], [6.646, 6.836, 21.16], [6.692, 6.857, 17.912], [5.046, 7.775, 19.588], [5.055, 9.612, 21.162], [5.09, 9.72, 17.914], [3.446, 10.555, 19.622], [3.459, 12.425, 21.148], [3.463, 12.425, 17.779], [9.944, 4.937, 19.622], [9.952, 6.801, 21.162], [9.85, 6.78, 17.916], [8.302, 7.756, 19.66], [8.317, 9.622, 21.214], [8.318, 9.624, 18.001], [6.707, 10.569, 19.662], [6.737, 12.461, 21.162], [6.733, 12.416, 17.921], [0.072, -0.117, 15.453], [3.473, 1.205, 15.184], [0.655, 3.515, 15.363], [-1.979, 6.008, 15.368], [6.891, 2.485, 15.362], [4.034, 4.81, 15.442], [1.458, 7.324, 15.443], [-0.694, 2.002, 12.609], [2.774, 3.204, 12.609], [0.0, 5.606, 12.609], [-2.774, 8.009, 12.609], [6.242, 4.405, 12.609], [3.468, 6.807, 12.609], [5.549, 0.801, 12.609], [0.0, 0.0, 9.734], [3.468, 1.201, 9.734], [0.694, 3.604, 9.734], [-2.081, 6.006, 9.734], [6.936, 2.403, 9.734], [4.161, 4.805, 9.734], [1.387, 7.208, 9.734], [-0.694, 2.002, 7.0], [2.774, 3.204, 7.0], [0.0, 5.606, 7.0], [-2.774, 8.009, 7.0], [6.242, 4.405, 7.0], [3.468, 6.807, 7.0], [5.549, 0.801, 7.0]]}, "structure_after_dft": {"cell_A": [[9.71, 0.0, 0.0], [-4.855, 8.409, 0.0], [0.0, 0.0, 28.214]], "symbols": ["Mo", "S", "Se", "Mo", "S", "Se", "Mo", "S", "Se", "Mo", "S", "Se", "Mo", "S", "Se", "Mo", "S", "Se", "Mo", "S", "Se", "Mo", "S", "Se", "Mo", "S", "Se", "Y", "Y", "Y", "Y", "Y", "Y", "Y", "Y", "Y", "Y", "Y", "Y", "Y", "Y", "Y", "Y", "Y", "Y", "Y", "Y", "Y", "Y", "Y", "Y", "Y", "Y", "Y", "Y"], "positions_A": [[3.505, 4.944, 19.601], [3.466, 6.821, 21.085], [3.464, 6.818, 17.745], [1.822, 7.724, 19.6], [1.865, 9.572, 21.162], [1.816, 9.598, 17.895], [0.248, 10.56, 19.694], [0.237, 12.452, 21.176], [0.315, 12.362, 17.888], [6.693, 4.965, 19.652], [6.647, 6.832, 21.159], [6.696, 6.86, 17.892], [5.068, 7.794, 19.597], [5.056, 9.617, 21.173], [5.096, 9.732, 17.884], [3.458, 10.545, 19.651], [3.465, 12.427, 21.142], [3.465, 12.427, 17.818], [9.953, 4.952, 19.652], [9.957, 6.801, 21.175], [9.839, 6.779, 17.886], [8.313, 7.737, 19.693], [8.32, 9.624, 21.216], [8.319, 9.625, 18.042], [6.689, 10.573, 19.694], [6.737, 12.468, 21.162], [6.738, 12.413, 17.895], [0.127, -0.206, 15.531], [3.472, 1.2, 15.228], [0.625, 3.452, 15.389], [-1.916, 6.02, 15.39], [6.841, 2.542, 15.388], [3.919, 4.806, 15.523], [1.506, 7.422, 15.523], [-0.694, 2.002, 12.601], [2.774, 3.204, 12.601], [0.0, 5.606, 12.601], [-2.774, 8.009, 12.601], [6.242, 4.405, 12.601], [3.468, 6.807, 12.601], [5.549, 0.801, 12.601], [0.0, 0.0, 9.744], [3.468, 1.201, 9.744], [0.694, 3.604, 9.744], [-2.081, 6.006, 9.744], [6.936, 2.403, 9.744], [4.161, 4.805, 9.744], [1.387, 7.208, 9.744], [-0.694, 2.002, 6.944], [2.774, 3.204, 6.944], [0.0, 5.606, 6.944], [-2.774, 8.009, 6.944], [6.242, 4.405, 6.944], [3.468, 6.807, 6.944], [5.549, 0.801, 6.944]]}}, {"contact_thickness": "5 planes", "contact_strains": [0.0004, 0.0004], "area_A2": 81.65, "weight": 0.5, "values": {"electron_barrier_eV": 0.654, "hole_barrier_eV": 1.293, "work_function_of_slab_underside_eV": 3.327, "vacuum_level_change_on_adding_sheet_eV": 1.673, "rigid_work_of_separation_J_per_m2": 1.625, "spacing_between_outer_planes_A": 2.462}, "largest_force_eV_per_A": 0.033, "structure_from_learned_potential": {"cell_A": [[9.71, 0.0, 0.0], [-4.855, 8.409, 0.0], [0.0, 0.0, 31.065]], "symbols": ["Mo", "S", "Se", "Mo", "S", "Se", "Mo", "S", "Se", "Mo", "S", "Se", "Mo", "S", "Se", "Mo", "S", "Se", "Mo", "S", "Se", "Mo", "S", "Se", "Mo", "S", "Se", "Y", "Y", "Y", "Y", "Y", "Y", "Y", "Y", "Y", "Y", "Y", "Y", "Y", "Y", "Y", "Y", "Y", "Y", "Y", "Y", "Y", "Y", "Y", "Y", "Y", "Y", "Y", "Y", "Y", "Y", "Y", "Y", "Y", "Y", "Y"], "positions_A": [[2.535, 5.757, 22.513], [2.564, 7.649, 24.013], [2.562, 7.606, 20.773], [0.918, 8.535, 22.472], [0.927, 10.399, 24.012], [0.824, 10.378, 20.765], [-0.724, 11.353, 22.511], [-0.71, 13.219, 24.065], [-0.709, 13.221, 20.852], [5.772, 5.732, 22.512], [5.771, 7.638, 24.014], [5.842, 7.56, 20.773], [4.183, 8.568, 22.443], [4.146, 10.417, 23.961], [4.15, 10.415, 20.504], [2.526, 11.308, 22.44], [2.539, 13.165, 24.011], [2.502, 13.194, 20.769], [8.984, 5.742, 22.472], [8.998, 7.613, 23.998], [9.002, 7.614, 20.628], [7.389, 8.566, 22.471], [7.331, 10.433, 24.011], [7.376, 10.454, 20.764], [5.729, 11.372, 22.44], [5.738, 13.21, 24.013], [5.773, 13.317, 20.766], [-0.126, 0.003, 18.29], [3.568, 1.203, 18.22], [0.763, 3.487, 18.302], [-2.125, 6.088, 18.212], [7.005, 2.518, 18.298], [4.166, 4.808, 18.036], [1.347, 7.12, 18.213], [-0.694, 2.002, 15.46], [2.774, 3.204, 15.46], [0.0, 5.606, 15.46], [-2.774, 8.009, 15.46], [6.242, 4.405, 15.46], [3.468, 6.807, 15.46], [5.549, 0.801, 15.46], [0.0, 0.0, 12.59], [3.468, 1.201, 12.59], [0.694, 3.604, 12.59], [-2.081, 6.006, 12.59], [6.936, 2.403, 12.59], [4.161, 4.805, 12.59], [1.387, 7.208, 12.59], [-0.694, 2.002, 9.732], [2.774, 3.204, 9.732], [0.0, 5.606, 9.732], [-2.774, 8.009, 9.732], [6.242, 4.405, 9.732], [3.468, 6.807, 9.732], [5.549, 0.801, 9.732], [0.0, 0.0, 7.0], [3.468, 1.201, 7.0], [0.694, 3.604, 7.0], [-2.081, 6.006, 7.0], [6.936, 2.403, 7.0], [4.161, 4.805, 7.0], [1.387, 7.208, 7.0]]}, "structure_after_dft": {"cell_A": [[9.71, 0.0, 0.0], [-4.855, 8.409, 0.0], [0.0, 0.0, 31.065]], "symbols": ["Mo", "S", "Se", "Mo", "S", "Se", "Mo", "S", "Se", "Mo", "S", "Se", "Mo", "S", "Se", "Mo", "S", "Se", "Mo", "S", "Se", "Mo", "S", "Se", "Mo", "S", "Se", "Y", "Y", "Y", "Y", "Y", "Y", "Y", "Y", "Y", "Y", "Y", "Y", "Y", "Y", "Y", "Y", "Y", "Y", "Y", "Y", "Y", "Y", "Y", "Y", "Y", "Y", "Y", "Y", "Y", "Y", "Y", "Y", "Y", "Y", "Y"], "positions_A": [[2.518, 5.762, 22.539], [2.565, 7.657, 24.007], [2.568, 7.604, 20.742], [0.928, 8.551, 22.496], [0.933, 10.399, 24.019], [0.816, 10.378, 20.73], [-0.71, 11.335, 22.538], [-0.705, 13.222, 24.06], [-0.706, 13.223, 20.886], [5.787, 5.752, 22.539], [5.777, 7.642, 24.021], [5.852, 7.552, 20.734], [4.189, 8.543, 22.447], [4.151, 10.42, 23.931], [4.15, 10.416, 20.59], [2.507, 11.323, 22.444], [2.55, 13.171, 24.005], [2.501, 13.197, 20.738], [8.998, 5.734, 22.495], [9.005, 7.616, 23.985], [9.005, 7.616, 20.658], [7.378, 8.562, 22.496], [7.333, 10.43, 24.004], [7.382, 10.457, 20.737], [5.754, 11.392, 22.442], [5.74, 13.215, 24.019], [5.781, 13.328, 20.731], [-0.235, 0.002, 18.358], [3.623, 1.212, 18.233], [0.811, 3.402, 18.368], [-2.166, 6.138, 18.23], [7.049, 2.607, 18.364], [4.166, 4.805, 18.074], [1.319, 7.063, 18.231], [-0.694, 2.002, 15.452], [2.774, 3.204, 15.452], [0.0, 5.606, 15.452], [-2.774, 8.009, 15.452], [6.242, 4.405, 15.452], [3.468, 6.807, 15.452], [5.549, 0.801, 15.452], [0.0, 0.0, 12.612], [3.468, 1.201, 12.612], [0.694, 3.604, 12.612], [-2.081, 6.006, 12.612], [6.936, 2.403, 12.612], [4.161, 4.805, 12.612], [1.387, 7.208, 12.612], [-0.694, 2.002, 9.742], [2.774, 3.204, 9.742], [0.0, 5.606, 9.742], [-2.774, 8.009, 9.742], [6.242, 4.405, 9.742], [3.468, 6.807, 9.742], [5.549, 0.801, 9.742], [0.0, 0.0, 6.956], [3.468, 1.201, 6.956], [0.694, 3.604, 6.956], [-2.081, 6.006, 6.956], [6.936, 2.403, 6.956], [4.161, 4.805, 6.956], [1.387, 7.208, 6.956]]}}], "notes_on_the_results": {"notes": ["the sheet is polar, so its ionisation energy and affinity are those of the side that faces the contact; on the free sheet's far side the vacuum level differs from that side's by +0.74 eV, in r²SCAN", "the sheet is chemically bound, by over 1 J/m², so mixed states may lie in its gap, and the barriers only say where the free sheet's edges would lie"]}, "run_times": ["starting structure from the learned potential PET-MAD, 2 runs (55 to 62 atoms): 32 to 38 s each on 16 vCPUs (AMD EPYC).", "r²SCAN+rVV10 relaxation in our DFT code, 2 runs (55 to 62 atoms): 277 to 349 s each on 16 vCPUs (AMD EPYC).", "r²SCAN+rVV10 single point in our DFT code, 2 runs (55 to 62 atoms): 200 to 218 s each on 16 vCPUs (AMD EPYC).", "r²SCAN+rVV10 single points on the whole and its two parts in our DFT code, 2 runs (55 to 62 atoms): 124 to 144 s each on 16 vCPUs (AMD EPYC)."]}